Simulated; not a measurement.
{"formula": "Zn2VN3", "space_group": "Cmc2_1", "property": "point defect", "of": {"defect": "O on N's site", "site": ["N", "8b", 0.1524, 0.1803, 0.3869]}, "method": {"name": "HSE06 supercell at one k-point, with the atoms held where r²SCAN left them after a search in PBEsol, and corrected for its size", "program": "VASP 6.6.1, with our DFT code for the band gap and the permittivities, and pydefect 0.10.1 for the correction"}, "notes": ["Charges from +1 to −1 were calculated, in a supercell of 72 atoms whose images lie 9.5 Å apart. There, at one mean-value k-point, away from Γ, VASP relaxed eleven defect structures with PBEsol, and then, with r²SCAN, the best at each charge that the defect held. A relaxation stops, often at its first step in the second functional, once it is predicted to gain under 4 meV more in the first or 8 meV in the second, and that gain is counted. One that runs out of steps may have up to 50 meV left. The size correction (after Kumagai and Oba) uses a static permittivity of 14.6 to 17.3 by axis. Of two sites it is on the one that is lowest at a charge of +1, by 0.21 eV in PBEsol. Its other charges were started only there, and on another site its levels may differ.", "Only the nearest neighbours are listed, so longer bonds may be left out.", "The remaining notes are on the crystal's structure and ground state.", "The gap in r²SCAN is typically 20 to 30% too narrow, by our tests."], "caution": "Some of these results are doubtful; see the notes after them.", "values": {"host_band_gap_eV": 2.35, "stable_charges": [1, 0], "further_charges_may_be_stable": true, "transition_levels": [{"charges": "+1/0", "above_valence_band_eV": 1.76, "below_conduction_band_eV": 0.58}]}, "structure": {"cell": {"a": 9.475, "b": 5.555, "c": 5.225}, "sites": [["Zn", "8b", 0.1665, 0.1642, 0], ["V", "4a", 0, 0.337, 0.4885], ["N", "4a", 0, 0.3548, 0.8453], ["N", "8b", 0.1524, 0.1803, 0.3869]], "relaxed_in": "r²SCAN", "starting_structure": "a calculated one from the Materials Project"}, "ground_state": {"method": "r²SCAN", "program": "our DFT code", "energy_above_hull_meV_per_atom": 0, "magnetic_order": "none"}, "notes_on_the_results": {"notes": ["VASP then ran HSE06 on two of the defect's structures and on the perfect cell, with the atoms held. Those are the states that were stable in r²SCAN or might become so, and the hybrid hasn't tested any other charge. The valence-band top is the perfect cell's highest level, moved by r²SCAN's step from its k-point to the true top, and the gap of 2.3 eV is HSE06's by our DFT code.", "As the Fermi level rises through the gap, the defect's charge goes from +1 to 0. (+1/0) lies 1.76 eV above the valence-band top and 0.58 eV below the conduction-band bottom. No negative state was found to be stable in the gap (but no starting structure put a second electron into the first one's distortion).", "Counting from the valence-band top, the study from r²SCAN's energies, in the same gap, has (+1/0) at 2.19 eV. That study's energy at a charge of 0 isn't plain r²SCAN's, whose self-interaction tends to spread a carrier. The trapped electron's energy is taken from its orbital, as calculated in the same structure without that carrier.", "At a charge of +1, it has 1 V at 1.81 Å and 3 Zn at 2.09 to 2.13 Å, where N had 1 V at 1.77 Å and 3 Zn at 2.02 Å. At a charge of 0, with one unpaired electron and 77% of the atoms' spin on one V, it has 1 V at 1.84 Å and 3 Zn at 2.06 to 2.12 Å, where N had 1 V at 1.77 Å and 3 Zn at 2.02 Å.", "At a charge of 0, HSE06 leaves a force of 1.0 eV/Å, net of any in the perfect cell, on an atom, so that state might gain up to some tenths of an eV by relaxing.", "At a charge of −1 the extra electrons spread widely from each of the search's usual starting structures that settled in PBEsol, whose conduction band lies too low. So four distorted starting structures were relaxed again at a k-point where that band lies 0.26 eV higher. None gave a settled structure with those electrons localised in the gap. A DX centre isn't ruled out."], "on_the_method": {"known_error": "Twenty donors' levels were 0.13 eV from measured ones on average, but the eight deeper than 0.1 eV were 0.3 off and the worst 1.2."}}, "run_times": {"this_property": ["Our DFT code, r²SCAN single point (12 atoms, 72 k-points): 14 s on 4 vCPUs (Intel Xeon).", "Our DFT code, HSE06 single point with band energies (12 atoms, 5×5×5 k-mesh, bands at 5 k-points): 86 s on 16 vCPUs (AMD EPYC).", "Our DFT code, r²SCAN single point with band energies (12 atoms, 126 k-points, bands at 4 k-points): 11 s on 4 vCPUs (Intel Xeon 6975P-C).", "Our DFT code, r²SCAN DFPT Γ-point phonons, permittivity and Born charges with their ground state (12 atoms, 5×5×5 k-mesh, further k-points of its own for the field's response): 2.1 min on 4 vCPUs (Intel Xeon 6975P-C).", "pydefect, finite-size charge corrections, 14 runs: 2 to 3 s each on 4 vCPUs, summing to 32 s.", "Its runs, timed or not, include those on the perfect crystal, and the semilocal search for the defect's structures."]}}